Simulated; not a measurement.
{"formula": "Tl3La(BO3)4", "space_group": "R32", "property": "effective masses", "method": {"name": "r²SCAN without spin–orbit coupling or phonons, as the bare bands' conductivity masses, averaged over each edge's carriers at 300 K", "program": "The DFT code and BoltzTraP2 26.3.1", "known_error": "In our tests against HSE06 with spin–orbit coupling, r²SCAN's mean masses were 8% off for the electrons of 12 semiconductors and 13% off for the holes of nine, which were mostly too light."}, "notes": ["A carrier's mass is the harmonic mean over directions.", "The distance to the next band is the least at one k-point, among the states within 0.1 eV of the edge.", "Coordinates of k are in the reciprocal axes of the conventional cell.", "The remaining notes are on the crystal's structure and ground state.", "The gap in r²SCAN is typically 20 to 30% too narrow, by our tests."], "values": {"electron_mass_mₑ": 0.59, "electron_masses_by_direction_mₑ": {"in the ab plane": 0.53, "along c": 0.75}, "electron_density_of_states_mass_mₑ": 0.58, "effective_density_of_conduction_states_at_300_K_per_cm3": 1.1e+19, "conduction_bottom_at": "Γ", "distance_to_the_next_conduction_band_eV": 1.51, "hole_mass_mₑ": 2.9, "hole_masses_by_direction_mₑ": {"in the ab plane": 2.3, "along c": 6.0}, "hole_density_of_states_mass_mₑ": 3.3, "effective_density_of_valence_states_at_300_K_per_cm3": 1.5e+20, "valence_top_at": "zone-boundary point k = (0, 1, 0.5)", "distance_to_the_next_valence_band_eV": 0.1}, "structure": {"cell": {"a": 10.127, "c": 8.382}, "sites": [["Tl", "9d", 0.5351, 0, 0], ["La", "3a", 0, 0, 0], ["B", "3b", 0, 0, 0.5], ["B", "9e", 0.4595, 0, 0.5], ["O", "9e", 0.5951, 0, 0.5], ["O", "9e", 0.8645, 0, 0.5], ["O", "18f", 0.0061, 0.2004, 0.1734]], "relaxed_in": "r²SCAN", "starting_structure": "a calculated one from the Alexandria database"}, "ground_state": {"method": "r²SCAN", "program": "dft", "energy_above_hull_meV_per_atom": 33, "magnetic_order": "none"}, "run_times": {"this_property": ["r²SCAN single point with band energies (20 atoms, 54 k-points, bands at 34 k-points): 20 s on 4 vCPUs (Intel Xeon).", "r²SCAN single point with band energies, 4 runs (20 atoms, 54 k-points): from 15 s (bands at 320 k-points) to 32 s (bands at 198 k-points) on 16 vCPUs, summing to 86 s.", "BoltzTraP2, band interpolation and Boltzmann transport (20 atoms, 4 bands, 277 irreducible k-points): 6 s on 4 vCPUs (AMD EPYC).", "Together these used 25 vCPU-minutes."]}}